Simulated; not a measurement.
{"formula": "YScMg3", "space_group": "P-1", "property": "magnetic ground state among collinear orders", "method": {"name": "r²SCAN", "program": "dft", "known_error": "On metals with no moment on V to Ni or in an f shell in our tests, it told rightly whether a magnet has a net moment or is an antiferromagnet in 4 of 7, gave moments to 7 of 18 that have no magnetic order, and made weak magnets' moments several times too large. Its competing phases and elements may have used any of our builds. Put on one zero, their energies agreed within 0.13 meV per atom in nine of ten, but about one magnetic run in fifty ended in another state."}, "notes": ["The moments are spins alone, and a site's is that within a sphere whose radius is about 0.4 of its atom's shortest bond.", "The polarisation is averaged over about 0.1 eV."], "caution": "Some of these results are doubtful; see the notes after them.", "structure": {"cell": {"a": 6.031, "b": 6.4, "c": 7.039, "alpha": 73.99, "beta": 73.63, "gamma": 89.64}, "sites": [["Y", "2i", 0.2221, 0.3979, 0.331], ["Sc", "2i", 0.3634, 0.8334, 0.93], ["Mg", "2i", 0.0244, 0.975, 0.255], ["Mg", "2i", 0.2215, 0.3726, 0.8539], ["Mg", "2i", 0.3662, 0.8142, 0.4719]], "relaxed_in": "r²SCAN", "starting_structure": "a calculated one from the Alexandria database"}, "values": {"magnetic_order": "ferromagnetic", "kind_of_order_is_decided_in_this_method": false, "net_moment_μB_per_formula_unit": 0.49, "magnetisation_T": 0.046, "site_moments_μB": {"Y": 0.12, "Sc": 0.12}, "spin_polarisation_at_fermi_level_percent": 7, "list_of_orders": [{"order": "parallel spins", "energy_meV_per_magnetic_atom": 0}, {"order": "no moments", "energy_meV_per_magnetic_atom": 3.1}]}, "ground_state": {"method": "r²SCAN", "program": "dft", "energy_above_hull_meV_per_atom": 80}, "notes_on_the_results": {"notes": ["By their coarse meshes of k-points, the list's energies can be several meV off.", "The magnetic order is undecided, since the lowest states are too close to rank with confidence. One of them has no moments, and the values are for another. DFT often gives a metal weak moments that the real one lacks, so this one's may not be real.", "No state is clearly lower than this one, of those found from seven collinear starts. The list's distances and energies, per Y or Sc atom, are from rougher runs with fewer k-points, on the structure relaxed from parallel spins. With the full k-points, and relaxed only where that promised a gain, the best other state lies 3.1 meV per Y or Sc atom higher. One rougher run, whose opposed spins are slight within the atomic spheres, ended 1.0 meV per Y or Sc atom above parallel spins, and isn't counted among the other states."]}}